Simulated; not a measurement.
{"material": "amorphous In₃₇Ga₃₅Sn₂₈ oxide", "family": "amorphous oxide semiconductors", "design": {"base": "In", "second": "Ga", "second_percent": 35, "third": "Sn", "third_percent": 28, "fourth": null, "fourth_percent": 0}, "nominal_atomic_percent": {"Ga": 13.26, "In": 14.02, "O": 62.12, "Sn": 10.61}, "method": "One cell of this glass, which learned potentials quenched from the melt and DFT then relaxed. One cell's values scatter about the glass's. Springs kept the hot anions from pairing. So fast a quench leaves more disorder than a real glass has, and the composition may really crystallise or unmix. VASP then calculated the cells in r²SCAN+rVV10 at one k-point, without spin. A cell counts as relaxed if no force is over 0.15 eV/Å. A learned potential proposes how the ions follow a strain or a field, and directions in which it slides are pinned. That can leave one cell's modulus a fifth too high. The moduli are Voigt's averages, an upper bound. Neighbours are counted within 1.32 times the cation's usual distance to its three nearest anions, and their means are over the cations. The mean bond length averages each kind of bond's median. The formation energy is from the elements' crystals and molecules, whose runs had their own cutoff and k-meshes, with no correction. The electrons' responses are plain r²SCAN's. ε∞ is from our DFT code, by perturbation theory on a 3×3×3 mesh, with the cells as VASP had relaxed them. The ions' part of κ is VASP's, with Born charges from a finite field at one k-point. The spectrum is VASP's, of independent electrons on a 3×3×3 mesh, with the empty bands raised by HSE06's shift. Tauc's line is fitted where α is 30,000 to 200,000 per cm, and no gap is given where it ends well below the cells' lowest transitions. The index is at 633 nm, from our DFT code's ε∞, with that spectrum's dispersion.", "check_against_measurements": {"summary": "Against measurements on dense films and bulk glasses of oxides and oxynitrides, this method's mean error, and its root-mean-square error in a change, were: density 1% low and 5% (45 cases); Young's modulus 18% low and 21% (29 cases); index 1% high and 3% (34 cases); dielectric constant κ 3% low and 37% (76 cases); Tauc gap 13% low and 23% (31 cases, and 1 with no value). Over amorphous materials of all sorts, they were 1% high and 2% for 50 bond lengths, and 1% high and 13% for 53 coordination numbers. No formation energy or thermal conductivity was compared. Those cases had ε∞ from VASP's finite field at one k-point, so the index and κ with our DFT code's ε∞ haven't been compared with measurements.", "properties": {"density": {"bar": "met", "least_change_taken_as_resolved": "12%"}, "Young's modulus": {"bar": "missed, with an error in a change of 21% (23% among films), against a bar of 11% and 64% for predicting no change", "least_change_taken_as_resolved": "26%"}, "refractive index": {"bar": "missed, with an error in a change of 4.1% among films, against a bar of 3.5% and 19% for predicting no change", "least_change_taken_as_resolved": "7%"}, "dielectric constant κ": {"bar": "missed, with an error in a change of 37% (45% among films), against a bar of 15% and 90% for predicting no change", "least_change_taken_as_resolved": "57%"}, "mean bond length": {"bar": "missed, with an error in a change of 2.7% among films, against a bar of 2% and 22% for predicting no change", "least_change_taken_as_resolved": "4%"}, "mean coordination number": {"bar": "missed, with an error in a change of 13% (15% among films), against a bar of 10% and 69% for predicting no change", "least_change_taken_as_resolved": "17%"}}}, "atoms_in_the_cell": {"Ga": 14, "In": 14, "O": 62, "Sn": 10}, "density_g_per_cm3": 6.226, "youngs_modulus_gpa": 120.552, "mean_coordination": 5.237, "mean_bond_length_angstrom": 2.043, "formation_energy_ev_per_atom": -1.849, "static_dielectric_constant": 12.72, "refractive_index": 2.078, "bulk_modulus_gpa": 102.352, "shear_modulus_gpa": 46.235, "electronic_dielectric_constant": 4.115, "hse06_gap_between_levels_at_gamma_ev": 2.394, "failures": [], "structure_from_the_learned_potential": {"cubic_cell_side_angstrom": 10.85, "positions_angstrom": {"Ga": [[10.255, 1.467, 5.081], [4.087, 9.933, 3.527], [6.598, 1.367, 7.293], [5.463, 5.097, 3.952], [3.942, 2.128, 8.964], [2.712, 5.747, 2.53], [1.632, 8.012, 4.555], [5.411, 7.971, 9.338], [1.737, 3.797, 7.128], [0.444, 9.74, 6.599], [10.836, 5.423, 4.636], [7.866, 9.078, 7.503], [2.336, 3.283, 0.556], [2.955, 9.857, 8.652]], "In": [[8.508, 5.029, 2.334], [2.686, 6.648, 10.114], [4.873, 8.303, 5.996], [9.798, 1.784, 0.544], [10.258, 1.871, 8.121], [0.015, 7.344, 1.759], [8.333, 7.449, 4.515], [10.63, 4.63, 10.024], [5.629, 2.164, 4.638], [2.567, 2.706, 3.947], [3.637, 10.618, 0.677], [6.237, 7.869, 1.898], [10.475, 6.673, 7.516], [8.559, 7.257, 10.252]], "O": [[0.515, 3.242, 0.517], [10.082, 8.481, 0.218], [3.398, 8.383, 4.417], [8.939, 5.57, 8.95], [10.245, 0.365, 6.639], [5.648, 9.746, 4.677], [4.778, 9.271, 1.941], [3.139, 1.841, 10.641], [2.611, 10.63, 2.461], [4.527, 6.066, 2.522], [4.675, 9.757, 9.572], [4.894, 1.617, 6.561], [0.812, 5.198, 6.336], [0.18, 0.158, 1.152], [5.658, 3.763, 2.195], [7.295, 3.284, 7.312], [2.288, 9.385, 10.444], [9.118, 2.992, 9.588], [2.481, 3.913, 2.306], [3.522, 3.845, 7.931], [7.423, 1.169, 5.615], [8.217, 9.119, 5.699], [9.73, 5.842, 0.744], [5.117, 6.177, 5.712], [5.408, 0.799, 0.645], [3.812, 7.06, 8.288], [0.386, 7.995, 5.966], [7.093, 6.194, 0.834], [6.967, 6.253, 3.466], [7.797, 8.873, 2.97], [9.03, 5.948, 5.988], [1.088, 9.436, 8.302], [9.545, 0.228, 3.879], [6.11, 5.517, 8.794], [3.825, 0.949, 4.279], [9.662, 4.095, 4.051], [3.586, 9.644, 6.921], [9.892, 2.835, 6.28], [1.555, 10.417, 5.231], [0.684, 1.788, 3.705], [10.18, 0.543, 9.622], [4.218, 3.823, 4.618], [6.84, 3.897, 4.593], [6.363, 3.604, 10.64], [5.739, 1.634, 8.982], [6.604, 1.097, 3.113], [7.899, 0.842, 0.361], [9.837, 6.551, 3.405], [0.855, 6.264, 9.196], [1.994, 2.388, 5.976], [0.598, 8.751, 3.196], [7.447, 10.749, 8.211], [8.505, 3.076, 1.662], [4.71, 7.03, 10.81], [2.759, 0.873, 8.212], [1.872, 6.67, 1.189], [3.434, 4.668, 10.717], [0.821, 3.319, 8.599], [6.237, 8.174, 7.645], [1.608, 6.182, 3.959], [6.937, 8.708, 10.392], [9.234, 8.217, 8.357]], "Sn": [[0.693, 10.724, 3.059], [8.414, 4.016, 5.707], [7.564, 10.494, 4.207], [5.287, 5.123, 0.674], [3.127, 0.654, 6.193], [4.672, 5.416, 7.48], [0.327, 9.862, 10.225], [7.522, 4.108, 9.12], [6.707, 2.182, 1.4], [6.533, 10.786, 10.049]]}}, "structure_relaxed_by_dft": {"cubic_cell_side_angstrom": 10.83, "positions_angstrom": {"Ga": [[10.23, 1.488, 5.065], [4.087, 9.92, 3.517], [6.595, 1.376, 7.278], [5.453, 5.109, 3.96], [3.927, 2.127, 8.953], [2.714, 5.744, 2.532], [1.636, 8.008, 4.555], [5.418, 7.935, 9.31], [1.727, 3.777, 7.125], [0.411, 9.715, 6.582], [10.823, 5.407, 4.635], [7.877, 9.079, 7.488], [2.319, 3.275, 0.553], [2.954, 9.824, 8.627]], "In": [[8.493, 5.009, 2.336], [2.674, 6.668, 10.096], [4.886, 8.289, 5.979], [9.77, 1.767, 0.549], [10.233, 1.862, 8.112], [0.015, 7.322, 1.762], [8.333, 7.449, 4.511], [10.61, 4.616, 10.014], [5.613, 2.172, 4.625], [2.551, 2.721, 3.952], [3.619, 10.582, 0.673], [6.24, 7.859, 1.888], [10.457, 6.657, 7.512], [8.548, 7.244, 10.234]], "O": [[0.492, 3.23, 0.545], [10.059, 8.462, 0.226], [3.411, 8.357, 4.404], [8.92, 5.564, 8.929], [10.206, 0.371, 6.62], [5.654, 9.741, 4.672], [4.788, 9.262, 1.928], [3.105, 1.813, 10.624], [2.6, 10.6, 2.455], [4.532, 6.07, 2.517], [4.674, 9.729, 9.547], [4.886, 1.602, 6.545], [0.82, 5.191, 6.341], [0.193, 0.147, 1.138], [5.622, 3.742, 2.196], [7.264, 3.297, 7.295], [2.286, 9.317, 10.425], [9.09, 2.982, 9.57], [2.484, 3.909, 2.303], [3.52, 3.823, 7.911], [7.435, 1.194, 5.595], [8.231, 9.127, 5.684], [9.713, 5.821, 0.745], [5.131, 6.168, 5.698], [5.38, 0.804, 0.64], [3.798, 7.045, 8.245], [0.361, 7.965, 5.947], [7.079, 6.172, 0.822], [6.965, 6.255, 3.466], [7.796, 8.865, 2.958], [9.008, 5.94, 5.988], [1.082, 9.41, 8.278], [9.526, 0.239, 3.852], [6.089, 5.523, 8.774], [3.814, 0.959, 4.261], [9.65, 4.066, 4.046], [3.596, 9.621, 6.896], [9.88, 2.852, 6.29], [1.547, 10.376, 5.215], [0.684, 1.794, 3.687], [10.152, 0.526, 9.601], [4.194, 3.84, 4.638], [6.827, 3.896, 4.579], [6.342, 3.603, 10.619], [5.731, 1.639, 8.97], [6.583, 1.094, 3.104], [7.881, 0.82, 0.366], [9.821, 6.531, 3.406], [0.85, 6.253, 9.187], [1.967, 2.365, 5.969], [0.593, 8.734, 3.19], [7.448, 10.745, 8.199], [8.479, 3.059, 1.669], [4.696, 7.016, 10.785], [2.747, 0.863, 8.196], [1.876, 6.674, 1.192], [3.422, 4.658, 10.681], [0.826, 3.302, 8.613], [6.25, 8.163, 7.621], [1.619, 6.165, 3.969], [6.933, 8.69, 10.374], [9.243, 8.219, 8.354]], "Sn": [[0.683, 10.706, 3.051], [8.398, 4.015, 5.698], [7.558, 10.488, 4.19], [5.264, 5.111, 0.678], [3.118, 0.643, 6.176], [4.656, 5.393, 7.451], [0.328, 9.827, 10.197], [7.501, 4.11, 9.103], [6.682, 2.173, 1.395], [6.513, 10.762, 10.03]]}}, "run_times": ["r²SCAN response to a field in our DFT code, 4 runs (100 to 103 atoms): 28 to 32 s each on one H100."]}